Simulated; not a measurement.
{"material": "amorphous Nd₀.₆Al₀.₄O₁.₅ on InAlAs₂", "family": "amorphous insulators on silicon, germanium and other cubic channels", "design": {"channel": "InAlAs2", "host": "Nd", "guest": "Al", "share": 0.4, "nitrogen": 0}, "what": "one cell of amorphous Nd₀.₆Al₀.₄O₁.₅", "formula": "Al16Nd24O60", "method": "Quenched from the melt with the learned potential PET-MAD, which also gave the vibrations, and relaxed with its cell in r²SCAN (our DFT code). The gap with vibrations is from one snapshot, so its difference from the gap at rest is noisy. A gap is at Γ. It passes over one filled level for every 20 anions, and up to as many empty ones that are spread over fewer than ten atoms. The optical permittivity is from r²SCAN in VASP.", "check_against_measurements": {"summary": "This method failed its check, against internal photoemission from one group on 12 channels and photoemission from seven groups on silicon. Between channels, a change in the insulator's conduction edge over the channel's valence edge was 0.68 eV off (root mean square), where 0.5 was allowed and predicting no change gives 0.70. A change of insulator was 0.69 eV off for electrons, against 0.64, and 0.87 for holes, against 0.92. Without silica, both were about twice as far off as predicting no change. Against internal photoemission, the conduction edges of insulators other than silica lay 0.5 eV too low on silicon, on average, and 0.5 eV too high on germanium. Barriers for holes were 0.7 eV too high on average, and Al₂O₃'s and HfO₂'s on silicon 0.9 to 2.3 eV too high. Nine of the alloy channels weren't compared, SiGe among them. The channel's gap, which the barrier for electrons subtracts, is unchecked, as are the density, the permittivity and the bonds.", "properties": {}}, "known_limit": "Where our DFT code holds a lanthanide's 4f shell in the core, it uses pslibrary's PAW files with an added f projector. That projector was set by agreement with VASP, so a repeat in VASP isn't wholly independent.", "caveats": ["The learned potential treated Nd as La. DFT has Nd with its 4f shell in the core, so the edges leave out any 4f levels.", "By our own rule, a cell is partly crystallised if its cations' strongest Bragg peak is over half a perfect crystal's. Glassy ones have 0.15 to 0.4 of it, and some lie between.", "The hybrid's gaps of these glasses can miss those of real films by about 2 eV either way. Silica's is 9.9 eV against a measured 8.9 (Afanas'ev and Stesmans, 2000)."], "quench_ps": 14.4, "partly_crystallised": false, "density_g_cm3": 5.457, "optical_permittivity_zz": 3.552, "gap_ev": {"r2scan": 4.012, "hse06": 4.996, "dielectric_dependent_pbe0": 6.022, "dielectric_dependent_pbe0_with_vibrations": 5.718}, "cations": {"Al": {"anions_around": 4.188, "median_bond_angstrom": 1.774}, "Nd": {"anions_around": 6.458, "median_bond_angstrom": 2.42}}, "largest_force_left_ev_angstrom": 0.019, "structure_from_learned_potential": {"lattice_angstrom": [[11.54, 0.0, 0.0], [0.0, 11.54, 0.0], [0.0, 0.0, 11.54]], "sites_fractional": [["Al", 0.9513, 0.4546, 0.0882], ["O", 0.832, 0.9749, 0.4991], ["O", 0.3227, 0.0785, 0.552], ["Nd", 0.3252, 0.3724, 0.7597], ["Al", 0.0504, 0.5425, 0.314], ["Nd", 0.4348, 0.7962, 0.7457], ["Nd", 0.3243, 0.9182, 0.3716], ["Nd", 0.91, 0.0393, 0.6718], ["O", 0.9581, 0.1681, 0.8505], ["O", 0.1645, 0.2127, 0.7085], ["O", 0.2414, 0.7526, 0.1569], ["Nd", 0.1453, 0.0718, 0.9263], ["O", 0.5139, 0.5649, 0.4975], ["Nd", 0.5925, 0.1691, 0.7755], ["O", 0.3996, 0.5737, 0.728], ["Nd", 0.808, 0.4292, 0.3813], ["Nd", 0.9489, 0.8204, 0.3938], ["O", 0.6887, 0.0885, 0.2209], ["Al", 0.2045, 0.3987, 0.0155], ["Nd", 0.7828, 0.7614, 0.8715], ["O", 0.1284, 0.9758, 0.6947], ["O", 0.4728, 0.9999, 0.7453], ["Nd", 0.1848, 0.6364, 0.832], ["O", 0.3216, 0.0669, 0.007], ["Nd", 0.6066, 0.5295, 0.6759], ["Al", 0.0506, 0.2788, 0.7929], ["O", 0.0004, 0.6783, 0.2665], ["O", 0.287, 0.2915, 0.0976], ["Nd", 0.3995, 0.897, 0.0732], ["Al", 0.7187, 0.5749, 0.1089], ["Al", 0.7391, 0.3659, 0.9513], ["O", 0.1507, 0.5177, 0.6863], ["Nd", 0.6946, 0.8423, 0.5687], ["O", 0.1432, 0.3121, 0.9065], ["Al", 0.8843, 0.1793, 0.9906], ["Al", 0.3936, 0.1995, 0.017], ["O", 0.3561, 0.7586, 0.9218], ["Al", 0.1306, 0.8454, 0.6074], ["O", 0.6376, 0.7003, 0.0835], ["O", 0.2953, 0.3821, 0.5497], ["Al", 0.182, 0.0934, 0.6106], ["O", 0.5178, 0.3343, 0.6802], ["O", 0.4257, 0.2464, 0.8787], ["O", 0.0066, 0.1263, 0.0776], ["O", 0.1491, 0.884, 0.4598], ["Nd", 0.551, 0.678, 0.3294], ["Nd", 0.039, 0.722, 0.0762], ["O", 0.9656, 0.3569, 0.6966], ["O", 0.4939, 0.8653, 0.2468], ["O", 0.7592, 0.6793, 0.6635], ["O", 0.7093, 0.2153, 0.9603], ["O", 0.2501, 0.0817, 0.2613], ["Nd", 0.4743, 0.5999, 0.9773], ["O", 0.1444, 0.2869, 0.3174], ["O", 0.88, 0.338, 0.0163], ["Nd", 0.4603, 0.2808, 0.4932], ["Al", 0.938, 0.9699, 0.0794], ["O", 0.7743, 0.1935, 0.6583], ["O", 0.2007, 0.5445, 0.3191], ["O", 0.887, 0.2445, 0.3912], ["O", 0.3509, 0.7115, 0.3735], ["O", 0.863, 0.8278, 0.0497], ["O", 0.4736, 0.875, 0.5385], ["O", 0.992, 0.7827, 0.5972], ["O", 0.303, 0.4878, 0.9404], ["O", 0.9843, 0.6728, 0.8448], ["Nd", 0.1028, 0.3397, 0.5097], ["O", 0.0664, 0.9156, 0.0052], ["Al", 0.6505, 0.1112, 0.071], ["Al", 0.2682, 0.2345, 0.248], ["O", 0.6293, 0.3144, 0.3764], ["Al", 0.294, 0.6414, 0.2467], ["O", 0.5222, 0.2035, 0.0956], ["Al", 0.4548, 0.0151, 0.5964], ["O", 0.7809, 0.4448, 0.5823], ["O", 0.8595, 0.5728, 0.0559], ["O", 0.5642, 0.1074, 0.5494], ["Nd", 0.7048, 0.885, 0.1776], ["O", 0.7721, 0.9188, 0.7432], ["O", 0.6831, 0.5263, 0.248], ["Nd", 0.0328, 0.1234, 0.304], ["O", 0.646, 0.4613, 0.025], ["O", 0.0734, 0.1313, 0.5127], ["O", 0.8112, 0.048, 0.0321], ["O", 0.0931, 0.4972, 0.0503], ["Nd", 0.7241, 0.1325, 0.4101], ["O", 0.9976, 0.5165, 0.4575], ["O", 0.584, 0.9763, 0.0303], ["Al", 0.8143, 0.3363, 0.6828], ["O", 0.7403, 0.3946, 0.8045], ["O", 0.5887, 0.6893, 0.8294], ["Nd", 0.3066, 0.5887, 0.5326], ["O", 0.9374, 0.948, 0.234], ["O", 0.2411, 0.7575, 0.6651], ["O", 0.9602, 0.4434, 0.2376], ["Nd", 0.5331, 0.3744, 0.2067], ["O", 0.7326, 0.7826, 0.3747], ["O", 0.3907, 0.2927, 0.3107], ["Nd", 0.9432, 0.5886, 0.6535], ["O", 0.4225, 0.5718, 0.1872]]}, "structure_after_r2scan": {"lattice_angstrom": [[11.246, 0.136, -0.154], [0.136, 11.459, -0.161], [-0.154, -0.161, 11.466]], "sites_fractional": [["Al", 0.9515, 0.4416, 0.0993], ["O", 0.8225, 0.9787, 0.4811], ["O", 0.3144, 0.0534, 0.5473], ["Nd", 0.3233, 0.3883, 0.7603], ["Al", 0.0481, 0.5351, 0.3232], ["Nd", 0.4436, 0.8214, 0.7674], ["Nd", 0.329, 0.9121, 0.384], ["Nd", 0.9048, 0.0577, 0.6491], ["O", 0.9637, 0.1684, 0.8402], ["O", 0.171, 0.2219, 0.6916], ["O", 0.2322, 0.7305, 0.1514], ["Nd", 0.1319, 0.0496, 0.9143], ["O", 0.5114, 0.5521, 0.5049], ["Nd", 0.5914, 0.1877, 0.7666], ["O", 0.4047, 0.5916, 0.7442], ["Nd", 0.8047, 0.4289, 0.3869], ["Nd", 0.9535, 0.8231, 0.3901], ["O", 0.7034, 0.0823, 0.2113], ["Al", 0.2109, 0.401, 0.017], ["Nd", 0.7926, 0.7875, 0.8611], ["O", 0.1157, 0.9831, 0.6955], ["O", 0.485, 0.0167, 0.7429], ["Nd", 0.1936, 0.659, 0.8373], ["O", 0.317, 0.0657, 0.9796], ["Nd", 0.6085, 0.5459, 0.6941], ["Al", 0.0579, 0.2793, 0.7871], ["O", 0.9938, 0.6681, 0.2723], ["O", 0.2962, 0.2892, 0.098], ["Nd", 0.3866, 0.9153, 0.0945], ["Al", 0.713, 0.568, 0.1156], ["Al", 0.7367, 0.366, 0.9511], ["O", 0.156, 0.5354, 0.6902], ["Nd", 0.7029, 0.8408, 0.5626], ["O", 0.1537, 0.3171, 0.8997], ["Al", 0.8801, 0.1712, 0.9777], ["Al", 0.3913, 0.1964, 0.0011], ["O", 0.3541, 0.7802, 0.9327], ["Al", 0.1275, 0.847, 0.61], ["O", 0.6218, 0.6929, 0.113], ["O", 0.2954, 0.3947, 0.5506], ["Al", 0.1769, 0.0906, 0.6039], ["O", 0.519, 0.358, 0.6898], ["O", 0.4258, 0.2564, 0.8718], ["O", 0.0025, 0.1153, 0.0718], ["O", 0.1467, 0.8762, 0.4621], ["Nd", 0.5496, 0.6687, 0.3296], ["Nd", 0.0287, 0.7048, 0.0793], ["O", 0.9698, 0.3621, 0.692], ["O", 0.4963, 0.8612, 0.2613], ["O", 0.7602, 0.6869, 0.6734], ["O", 0.7089, 0.2121, 0.948], ["O", 0.2893, 0.0525, 0.236], ["Nd", 0.4689, 0.6166, 0.9863], ["O", 0.1566, 0.2554, 0.3168], ["O", 0.8788, 0.3283, 0.0201], ["Nd", 0.4797, 0.3312, 0.493], ["Al", 0.935, 0.9588, 0.0766], ["O", 0.7685, 0.2073, 0.6487], ["O", 0.202, 0.5361, 0.3348], ["O", 0.8732, 0.2409, 0.3946], ["O", 0.349, 0.7082, 0.377], ["O", 0.8532, 0.8179, 0.0595], ["O", 0.4944, 0.8807, 0.5423], ["O", 0.9912, 0.7759, 0.5944], ["O", 0.2997, 0.5008, 0.9439], ["O", 0.9862, 0.6771, 0.8526], ["Nd", 0.1105, 0.3331, 0.5036], ["O", 0.0597, 0.8964, 0.9964], ["Al", 0.6535, 0.0957, 0.0602], ["Al", 0.2839, 0.2092, 0.2438], ["O", 0.634, 0.3203, 0.365], ["Al", 0.2882, 0.6292, 0.2516], ["O", 0.5241, 0.1918, 0.0844], ["Al", 0.4612, 0.0257, 0.5934], ["O", 0.7749, 0.4577, 0.5845], ["O", 0.857, 0.5614, 0.0668], ["O", 0.5493, 0.1354, 0.5436], ["Nd", 0.6983, 0.8738, 0.1866], ["O", 0.7792, 0.9357, 0.7315], ["O", 0.679, 0.5145, 0.2511], ["Nd", 0.0052, 0.1349, 0.292], ["O", 0.6349, 0.4601, 0.0233], ["O", 0.0623, 0.1262, 0.5048], ["O", 0.8088, 0.0351, 0.0078], ["O", 0.0937, 0.4893, 0.0683], ["Nd", 0.7049, 0.1352, 0.4022], ["O", 0.9987, 0.5072, 0.4661], ["O", 0.5776, 0.9595, 0.0356], ["Al", 0.8139, 0.3478, 0.6808], ["O", 0.7442, 0.405, 0.8072], ["O", 0.5968, 0.7081, 0.846], ["Nd", 0.305, 0.5987, 0.543], ["O", 0.948, 0.9446, 0.2326], ["O", 0.2499, 0.7726, 0.6749], ["O", 0.9618, 0.4249, 0.2493], ["Nd", 0.5251, 0.3662, 0.1971], ["O", 0.7353, 0.7679, 0.3731], ["O", 0.4036, 0.272, 0.315], ["Nd", 0.948, 0.5875, 0.6575], ["O", 0.4193, 0.5558, 0.1931]]}, "run_times": ["r²SCAN and HSE06 on the channel's crystal in our DFT code (8 atoms): 322 s on 16 vCPUs (Intel Xeon).", "melt, quench and vibrations of the glass with PET-MAD, 6 runs (100 atoms): 2,372 to 2,527 s each on 4 vCPUs (AMD EPYC).", "r²SCAN relaxation of the glass in our DFT code, 6 runs (100 atoms): 138 to 593 s each on 16 vCPUs (AMD EPYC, Intel Xeon).", "levels of the glass in our DFT code, once with HSE06 and twice with dielectric-dependent PBE0, 6 runs (100 atoms): 225 to 535 s each on 16 vCPUs (AMD EPYC, Intel Xeon).", "melt and quench of the insulator on the channel with PET-MAD, 10 runs (245 atoms): 503 to 3,992 s each on 16 vCPUs (AMD EPYC, Intel Xeon).", "r²SCAN relaxation of the stack in our DFT code, 10 runs (245 atoms): 330 to 932 s each on 16 vCPUs (Intel Xeon)."]}